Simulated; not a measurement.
{"formula": "CaAg7F12", "space_group": "Immm", "property": "magnetic moments under pressure", "method": {"name": "r²SCAN, from cells of slightly less and more volume with the shape and atoms relaxed, at 0 K", "program": "dft", "known_error": "In our tests of r²SCAN on three strongly magnetic metals, the net moment's fall with pressure was within 12% of the measured one in two of them, but three times too small in YFe₂, and in 29 crystals whose d ln m/d ln V was 1 or more, another meta-GGA found no magnetic order in half, and typically differed by a factor of two in the rest."}, "notes": ["The remaining notes are on the crystal's structure and ground state.", "Without a U, r²SCAN can turn an insulating oxide or halide with moments into a metal.", "r²SCAN can give a metal moments that are too large, or that the real one lacks, and can choose the wrong order."], "caution": "Some of these results are doubtful; see the notes after them.", "values": {"log_moment_slope_with_log_volume": null, "hydrostatic_bulk_modulus_GPa": null}, "structure": {"cell": {"a": 7.724, "b": 8.01, "c": 9.863}, "sites": [["Ag", "2a", 0, 0, 0], ["Ag", "2b", 0, 0.5, 0.5], ["Ag", "2c", 0.5, 0.5, 0], ["Ag", "8k", 0.25, 0.25, 0.25], ["Ca", "2d", 0.5, 0, 0.5], ["F", "8l", 0, 0.3013, 0.162], ["F", "8m", 0.2518, 0, 0.1516], ["F", "8n", 0.2927, 0.3348, 0]], "relaxed_in": "r²SCAN", "starting_structure": "a calculated one from the Alexandria database"}, "ground_state": {"method": "r²SCAN", "program": "dft", "energy_above_hull_meV_per_atom": 63, "magnetic_order": "ferromagnetic"}, "notes_on_the_results": {"notes": ["The atoms move on by up to 0.28 Å once they are relaxed more tightly, even with no strain, so the numbers that follow may be far off, and don't count as results. With 2% less and more volume (steps of 0.02 in ln V), and the shape and atoms relaxed, in the same magnetic order, the pressure changes by +1.27 and −1.14 GPa, which is a bulk modulus of 60.1 GPa. Each 1% of volume changes a by 0.12%, b by 0.47% and c by 0.41%. The integral of the spin density's size, which is 0.13 μB per atom, changes by −0.37% when squeezed and by +0.35% when stretched, so d ln m/d ln V is 0.18. The net moment changes by −0.062 and +0.064 μB per formula unit.", "Its elastic constants didn't settle whether the structure is mechanically stable, and these results are for it with its symmetry kept.", "The remaining notes are on the crystal's structure and ground state.", "The crystal's relaxation began in space group Im-3 with 20 atoms in the primitive cell, and didn't keep that symmetry.", "The ground state's Fermi level lies about 0.5 eV below a gap of about 1.1 eV, with 6 holes between them for every 40 atoms."]}, "run_times": {"this_property": ["r²SCAN relaxation in a fixed cell, 6 runs (40 atoms, 150 k-points, spin-polarised): from 5.3 min to 11 min (both of those: 11 steps) on 16 vCPUs (Intel Xeon), summing to 42 min."]}}